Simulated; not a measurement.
{"subject": "Diffusion of one Co adatom on graphene under 1.5% of biaxial tension", "series": ["Adatoms on graphene under 1.5% of biaxial tension, in which the adatom changes", "Co adatoms on graphene, under strain, in which the biaxial strain changes"], "substrate": "The cell has C₅₀ and one adatom, in 12.46 × 12.46 Å at 60°, and is 15.5 Å high. The sheet is free-standing, with no atom held, and its unstrained r²SCAN+rVV10 lattice constant is 2.455 Å. The clean slab was relaxed in each semilocal method, also from one random shake, which found nothing lower by over 0.02 eV.", "method": {"r²SCAN+rVV10": "Plane-wave PAW in the DFT code, with a cutoff of 510 eV (the middle of a smooth one), 4 × 4 k-points centred on Γ, Gaussian smearing of 0.05 eV extrapolated to zero, and a dipole correction. Spin is collinear, with a free moment. Each site and saddle is converged to 0.03 eV/Å on DFT's own forces, and each saddle's DFT curvature along its path is negative or nearly zero, unless a doubt says otherwise. Forces had an SCF tolerance of 1e-6 eV an atom, which is looser than the default. Each energy had the default, and the program's search for lower electronic states.", "rev-vdW-DF2": "Converged in the same way at its own lattice constant (+0.4%), with a cutoff of 420 eV. r²SCAN+rVV10's points didn't give its barriers, so it had a search of its own, from those paths.", "PBEsol": "Converged in the same way at its own lattice constant (+0.2%), with a cutoff of 420 eV. r²SCAN+rVV10's points didn't give its barriers, so it had a search of its own, from those paths.", "search": "The learned potential PET-OMat-S v1.0.0, corrected to this case's 22 r²SCAN+rVV10 points, proposed the structures. From 4 unlike places it found 2 sites and traced 2 paths between sites. Exchange with the surface's atoms isn't covered. Every energy here is DFT's, but which sites a saddle joins, and the stability of each point in other directions, rest on that corrected potential.", "left_out": "The energies have no zero-point or thermal part, and no spin–orbit coupling. The cell is neutral, and the surface has no defects but those named."}, "known_errors": ["Against 87 measured barriers on flat faces, mostly of metals, r²SCAN+rVV10's median error is 26% (0.08 eV), more often too high than too low, which misses our mark of 20%. Between cases that share an adatom or a substrate and differ by over 0.1 eV, it has the right order in 169 of 186 pairs, with a mean error of 47% of the mean difference. The measurements have errors too, and those of different laboratories sometimes differ severalfold. Only 9 of them aren't on metals (Ge(001), Si(001), TiO2(110), graphene), and there the median error is 31% (0.09 eV), or 26% in PBEsol.", "Against 26 measured adsorption energies of metal atoms, nearly all on metals, r²SCAN+rVV10's median error is 26% (0.53 eV; always guessing the measured median gives 15%), and it binds too strongly in 21. That misses our mark of 10%.", "A harder search from other starts, begun on another potential, was made for 10 random cases of this sort. It changed 1 of 8 barriers by over 0.03 eV (+0.03 eV), and 1 more had a value in only one of the searches. Rearranged structures are only met by chance, and it met one over 0.1 eV below the usual search's lowest in none of those cases. In one its lowest site was 0.4 eV (15%) higher.", "In 5 random cases on sheets, a wider cell changed barriers by a mean of 0.01 eV (2% of their mean size) and at most 0.02 eV, and adsorption energies by a mean of 0.03 eV (1% of their mean size) and at most 0.08 eV. In 1 case the larger cell gave no barrier."], "meanings": "An adsorption energy is from the clean slab and the free atom, and is negative where the atom binds. A barrier for hopping is the highest saddle on the lowest route that was found from the adatom's lowest site to a copy of it, less that site's energy. A structure counts as rearranged, and not as a site, if an atom of the slab has left its place, or if the adatom lies over 2 Å below where it would touch the slab from above (by covalent radii).", "doubts": ["Some of these results are doubtful; see the notes after them."], "energies_eV": {"barrier for hopping, in the easiest direction": {"r²SCAN+rVV10": 0.111, "rev-vdW-DF2": 0.453, "PBEsol": 0.697}, "adsorption energy": {"r²SCAN+rVV10": -0.919, "rev-vdW-DF2": -1.329, "PBEsol": -1.954}}, "agreement_between_methods": ["The barrier for hopping spans 0.586 eV among these 3 methods, or 139% of their mean size.", "The adsorption energy spans 1.035 eV among these 3 methods, or 74% of their mean size.", "They agree on the sign of each energy that more than one of them gives."], "rates_per_second": {"about": "At 25, 100, 250 and 400 °C, for crossing one copy of that saddle from the site that its barrier counts from, by transition-state theory with no tunnelling or recrossing. Every method takes r²SCAN+rVV10's prefactors, which treat the adatom alone, on a held slab, as a quantum harmonic oscillator. The prefactors haven't been checked against measurements, and an error of 0.1 eV in a barrier changes a rate 49-fold at 25 °C and 5.6-fold at 400 °C.", "hopping, in the easiest direction": {"prefactor": "5.6e12, 5.5e12, 5.5e12, 5.5e12 (from vibrations of 3.1, 3.1 and 4.8 THz at the site, and 1.8 and 4.7 THz across the saddle)", "note": "The barrier is under 3 kT from 250 °C in r²SCAN+rVV10. The motion is then no longer by separate hops, and the rate is only a scale.", "r²SCAN+rVV10": "7.4e10, 1.7e11, 4.7e11, 8.1e11", "rev-vdW-DF2": "1.2e5, 4.2e6, 2.4e8, 2.2e9", "PBEsol": "9.2e0, 2.1e3, 1.1e6, 3.3e7", "fastest_over_slowest": "8.0e9, 8.2e7, 4.4e5, 2.4e4"}}, "routes_in_r²SCAN+rVV10": {"barrier for hopping, in the easiest direction": "Routes of this height span the whole plane. On the corrected potential one of them has 2 moves, of 1.5 and 1.5 Å, and advances by (2.5, 0.0) Å."}, "sites_and_saddles_in_r²SCAN+rVV10": {"lowest site": {"place": "a hexagon's centre", "nearest_neighbours_A": "3 C at 2.22, 3 C at 2.23", "height_over_the_clean_slab's_outermost_atom_A": 1.68, "most_displaced_atom_of_the_slab": "C, by 0.02 Å", "adatom's_Bader_charge_e": 0.45, "adatom's_Hirshfeld_moment_muB": 2.5, "cell's_moment_muB": 2.46, "change_in_the_work_function_eV": -0.32, "atoms_around_the_adatom_A": "Co 0.00 0.00 0.00; C 1.25 0.72 -1.69; C -1.26 0.72 -1.68; C 0.00 -1.45 -1.69; C 1.25 -0.73 -1.69; C 0.00 1.45 -1.70; C -1.26 -0.73 -1.69; C 2.50 1.44 -1.67; C -2.51 1.44 -1.67; C 0.00 -2.89 -1.68; C 2.50 -1.45 -1.68; C 0.00 2.89 -1.68; C -2.51 -1.45 -1.68; C 3.74 0.72 -1.67; C 2.49 2.88 -1.67; C 3.74 -0.72 -1.68; C 1.24 3.60 -1.67; C -2.50 2.88 -1.67; C 1.24 -3.60 -1.67; C 2.49 -2.88 -1.68; C -1.25 3.60 -1.68; C -3.74 0.72 -1.67; C -1.25 -3.60 -1.67; C -3.74 -0.72 -1.67; C -2.50 -2.88 -1.68"}, "saddle of the hop": {"energy_over_the_lowest_site_eV": 0.111, "place": "0.7 Å from a hexagon's centre", "nearest_neighbours_A": "1 C at 2.07, 2 C at 2.34", "height_over_the_clean_slab's_outermost_atom_A": 1.98, "most_displaced_atom_of_the_slab": "C, by 0.05 Å", "adatom's_Bader_charge_e": 0.27, "adatom's_Hirshfeld_moment_muB": 2.83, "cell's_moment_muB": 2.99, "change_in_the_work_function_eV": -0.08, "adatom's_rough_share_of_the_motion_along_the_path": 0.97, "atoms_around_the_adatom_A": "Co 0.00 0.00 0.00; C 0.65 0.37 -1.93; C -0.61 1.10 -1.97; C 0.65 -1.08 -1.97; C -1.86 0.37 -1.98; C -0.61 -1.80 -1.98; C -1.86 -1.07 -1.99; C 1.90 1.10 -1.97; C -0.61 2.54 -1.98; C 1.90 -1.80 -1.98; C 1.89 2.53 -1.98; C 3.14 0.37 -1.98; C -3.10 1.09 -1.99; C -0.60 -3.23 -1.99; C 0.64 3.25 -1.98; C 3.14 -1.07 -1.98; C -3.10 -1.79 -1.99"}, "other site 1": {"energy_over_the_lowest_site_eV": 0.096, "place": "the site above C", "nearest_neighbours_A": "1 C at 2.02", "height_over_the_clean_slab's_outermost_atom_A": 2.07, "most_displaced_atom_of_the_slab": "C, by 0.05 Å", "adatom's_Bader_charge_e": 0.24, "adatom's_Hirshfeld_moment_muB": 2.81, "cell's_moment_muB": 3.0, "change_in_the_work_function_eV": -0.08, "atoms_around_the_adatom_A": "Co 0.00 0.00 0.00; C 0.00 0.00 -2.02; C 1.26 0.73 -2.05; C -1.26 0.73 -2.05; C 0.00 -1.46 -2.05; C 1.25 2.16 -2.06; C -1.25 2.16 -2.06; C 2.50 0.00 -2.06; C -2.50 0.00 -2.06; C 1.25 -2.16 -2.06; C -1.25 -2.16 -2.06; C 0.00 2.88 -2.07; C 2.50 -1.44 -2.07; C -2.50 -1.44 -2.07"}}, "in_the_other_searches": {"rev-vdW-DF2": {"lowest site": {"place": "a hexagon's centre", "nearest_neighbours_A": "6 C at 2.10", "size_of_the_adatom's_moment_muB": 1.19}, "saddle of the easiest hop": {"place": "a bond's middle", "nearest_neighbours_A": "1 C at 1.94, 1 C at 1.95", "size_of_the_adatom's_moment_muB": 1.17}}, "PBEsol": {"lowest site": {"place": "a hexagon's centre", "nearest_neighbours_A": "6 C at 2.06", "size_of_the_adatom's_moment_muB": 1.17}, "saddle of the easiest hop": {"place": "a bond's middle", "nearest_neighbours_A": "2 C at 1.91", "size_of_the_adatom's_moment_muB": 1.15}}}, "clean_surface": {"work_function_eV": {"r²SCAN+rVV10": 4.4, "rev-vdW-DF2": 4.52, "PBEsol": 4.44}}, "free_atom": {"moment_muB": {"r²SCAN+rVV10": 3.0, "rev-vdW-DF2": 3.0, "PBEsol": 3.0}}, "notes_on_the_results": {"doubts": ["The methods give the adatom unlike spins at its lowest site, with 2.5 μB in r²SCAN+rVV10, 1.2 μB in rev-vdW-DF2 and 1.2 μB in PBEsol."]}, "run_times": ["r²SCAN+rVV10 scan of a sheet's lattice constant in the DFT code (2 atoms): 6 s on 8 vCPUs (AMD EPYC).", "r²SCAN+rVV10 relaxation of a clean slab (50 atoms): 68 s on 16 vCPUs (AMD EPYC).", "search for sites and paths on the learned potential PET-OMat-S v1.0.0 (51 atoms): 113 s on 8 vCPUs (AMD EPYC).", "r²SCAN+rVV10 single points that steer the search in the DFT code, 4 runs (51 atoms): 121 to 620 s each on 16 vCPUs (AMD EPYC, AMD EPYC 9755).", "search for sites and paths on the learned potential PET-OMat-S v1.0.0, corrected to the DFT points so far, 6 runs (51 atoms): 80 to 279 s each on 8 vCPUs (AMD EPYC).", "r²SCAN+rVV10 points that settle a minimum, and its search for lower states, in the DFT code, 2 runs (51 atoms): 429 to 677 s each on 16 vCPUs (AMD EPYC, Intel Xeon).", "r²SCAN+rVV10 points that settle a saddle, and its search for lower states, in the DFT code, 2 runs (51 atoms): 663 to 802 s each on 16 vCPUs (AMD EPYC).", "r²SCAN+rVV10 single point of a clean slab, with the search for lower states, in the DFT code (50 atoms): 154 s on 16 vCPUs (Intel Xeon).", "r²SCAN+rVV10 states of a free atom in the DFT code (1 atoms): 152 s on 8 vCPUs (AMD EPYC).", "r²SCAN+rVV10 single points for the adatom's vibrations in the DFT code, 2 runs (51 atoms): 534 to 862 s each on 16 vCPUs (AMD EPYC 9755).", "rev-vdW-DF2 scan of a sheet's lattice constant in the DFT code (2 atoms): 8 s on 8 vCPUs (AMD EPYC).", "rev-vdW-DF2 relaxation of a clean slab, 2 runs (50 atoms): 16 to 92 s each on 16 vCPUs (AMD EPYC, AMD EPYC 9755).", "rev-vdW-DF2 single point of a clean slab, with the search for lower states, in the DFT code (50 atoms): 80 s on 16 vCPUs (AMD EPYC 9755).", "rev-vdW-DF2 states of a free atom in the DFT code (1 atoms): 109 s on 8 vCPUs (AMD EPYC).", "rev-vdW-DF2 points that settle a minimum, and its search for lower states, in the DFT code, 2 runs (51 atoms): 313 to 325 s each on 16 vCPUs (AMD EPYC, Intel Xeon).", "rev-vdW-DF2 points that settle a saddle, and its search for lower states, in the DFT code, 2 runs (51 atoms): 580 to 1,286 s each on 16 vCPUs (Intel Xeon).", "PBEsol scan of a sheet's lattice constant in the DFT code (2 atoms): 5 s on 8 vCPUs (AMD EPYC).", "PBEsol relaxation of a clean slab, 2 runs (50 atoms): 7 to 94 s each on 16 vCPUs (AMD EPYC, AMD EPYC 9755).", "PBEsol single point of a clean slab, with the search for lower states, in the DFT code (50 atoms): 57 s on 16 vCPUs (AMD EPYC 9755).", "PBEsol states of a free atom in the DFT code (1 atoms): 26 s on 8 vCPUs (AMD EPYC).", "PBEsol points that settle a minimum, and its search for lower states, in the DFT code, 2 runs (51 atoms): 107 to 237 s each on 16 vCPUs (AMD EPYC).", "PBEsol points that settle a saddle, and its search for lower states, in the DFT code, 2 runs (51 atoms): 298 to 1,031 s each on 16 vCPUs (AMD EPYC, Intel Xeon).", "search for sites and paths on the learned potential PET-OMAD-S v1.0.0, corrected to the DFT points so far, 2 runs (51 atoms): 150 to 153 s each on 8 vCPUs (AMD EPYC)."]}